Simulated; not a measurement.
{"formula": "Ba6IrSe2Br3", "space_group": "C2/m", "property": "relaxed structure and formation energy", "method": {"name": "r²SCAN+rVV10", "program": "dft"}, "notes": ["A learned potential took the relaxation's first steps, and DFT finished it. No distortion of lower symmetry was looked for, except any that an order of spins or orbitals brings, so the crystal may be unstable against one.", "The values with spin–orbit coupling rest on a further run, with no atom moved and the spins started along c. All the others leave it out.", "In our tests the cohesive energies of 22 transition metals missed by 0.4 eV per atom on average, and a compound carries its elements' errors in proportion.", "A label such as Ba1 counts that element's sites, in the structure's order.", "The formation energy is relative to bcc Ba, fcc Ir, trigonal Se and solid Br₂.", "Our list of phases has no other structure of this formula, so none was compared.", "Its two gaps alone don't show whether spin–orbit coupling has inverted the bands."], "caution": "Some of these results are doubtful; see the notes after them.", "structure": {"cell": {"a": 8.166, "b": 13.935, "c": 8.137, "beta": 109.56}, "sites": [["Ba", "4i", 0.241, 0, 0.7702], ["Ba", "8j", 0.227, 0.1536, 0.218], ["Ir", "2a", 0, 0, 0], ["Se", "4g", 0, 0.3332, 0], ["Br", "2d", 0, 0.5, 0.5], ["Br", "4h", 0, 0.1801, 0.5]], "relaxed_in": "r²SCAN+rVV10", "before_relaxation": {"source": "a calculated one from the Alexandria database", "space_group": "C2/m", "cell": {"a": 8.223, "b": 14.193, "c": 8.383, "beta": 109.2}, "sites": [["Ba", "4i", 0.2404, 0, 0.7808], ["Ba", "8j", 0.2282, 0.1559, 0.216], ["Ir", "2a", 0, 0, 0], ["Se", "4g", 0, 0.3337, 0], ["Br", "2d", 0, 0.5, 0.5], ["Br", "4h", 0, 0.174, 0.5]]}}, "values": {"formation_energy_eV_per_atom": -1.815, "energy_above_hull_meV_per_atom": 13, "cohesive_energy_eV_per_atom": 4.38, "band_gap_eV": 0.0, "states_at_fermi_level_per_eV_per_atom": 0.39, "unenhanced_sommerfeld_coefficient_mJ_per_K2_per_mol_of_atoms": 0.92, "density_g_per_cm3": 5.38, "volume_Å3_per_atom": 36.36, "magnetic_order": "antiferromagnetic", "kind_of_order_is_decided_in_this_method": true, "net_moment_μB_per_formula_unit": 0.0, "formation_energy_with_spin_orbit_eV_per_atom": -1.808, "band_gap_with_spin_orbit_eV": 0.06, "dimensions_of_bonding": 3, "is_polar": false, "nearest_neighbours_Å": {"Ba–Ir": 2.99, "Ba–Se": 3.26, "Ba–Br": 3.37}, "neighbours": {"Ba1": "1 Ir at 3.14 Å, 2 Se at 3.27 Å and 3 Br (2 at 3.48 and 1 at 3.52 Å)", "Ba2": "1 Ir at 2.99 Å, 2 Se at 3.26 and 3.29 Å and 3 Br (1 at 3.37, 1 at 3.42 and 1 at 3.49 Å)", "Ir": "6 Ba (4 at 2.99 and 2 at 3.14 Å) [octahedron]", "Se": "6 Ba (2 at 3.26, 2 at 3.27 and 2 at 3.29 Å)", "Br1": "6 Ba (4 at 3.37 and 2 at 3.52 Å)", "Br2": "6 Ba (2 at 3.42, 2 at 3.48 and 2 at 3.49 Å)"}, "lowest_mixture_of_other_formulas": [{"formula": "Ba3IrBr2", "space_group": "Fddd", "share_of_atoms": 0.463, "formation_energy_eV_per_atom": -1.399, "structure_is_from": "Alexandria"}, {"formula": "Ba6Se5Br", "space_group": "C2/m", "share_of_atoms": 0.4, "formation_energy_eV_per_atom": -2.335, "structure_is_from": "Alexandria"}, {"formula": "BaBr2", "space_group": "Pnma", "share_of_atoms": 0.094, "formation_energy_eV_per_atom": -2.556, "structure_is_from": "the Materials Project"}, {"formula": "Ba6Ir", "space_group": "Pnma", "share_of_atoms": 0.044, "formation_energy_eV_per_atom": -0.159, "structure_is_from": "Alexandria"}], "energy_above_that_mixture_meV_per_atom": 13}, "notes_on_the_results": {"notes": ["The hull is built from a list of measured and predicted phases of these elements, in the same method. Most of those were relaxed by a learned potential and then loosely by DFT, which in a few left the potential's cell as it was. Unlike the crystal, the competing phases and elements weren't searched for opposed orders of spins that no one atom holds, which could lower some of them.", "The states at the Fermi level are averaged over about 0.1 eV. Its bands overlap so little that this average may be what gives it most of them, so they and the Sommerfeld coefficient are only rough.", "Through its 2 Se and 3 Br, each Ba shares edges with 8 Ba, and corners with 9 Ba (Ba–Se/Br–Ba 79 to 180°). That count leaves out Ir.", "Each spin is spread over several atoms or lies between them. The spin density's absolute value adds up to 2.01 μB per formula unit, and the moments within atomic spheres, without their signs, to 0.51. The state that counts as parallel spins has a net moment of 2.00 μB per formula unit. DFT often gives a metal weak moments that the real one lacks, so this one's may not be real.", "Any gap is under 0.05 eV, as the valence and conduction bands touch or nearly do. They are at most 0.01 eV apart."], "on_the_method": {"known_error": "On compounds with a large volume per atom in our tests, it missed measured formation enthalpies by 0.06 eV per atom and volumes by 1.7% on average. Its competing phases and elements may have used any of our builds. Put on one zero, their energies agreed within 0.13 meV per atom in nine of ten, but about one magnetic run in fifty ended in another state."}}, "run_times": {"relaxation_and_ground_state": ["The learned potential PET-MAD, first guess at the structure, which DFT may not use (12 atoms): 14 s on 4 vCPUs (AMD EPYC).", "r²SCAN+rVV10 single point (12 atoms, 3×3×3 k-mesh, spin-polarised): 27 s on 4 vCPUs (Intel Xeon).", "r²SCAN+rVV10 single point, 10 runs (light settings): from 6 s (12 atoms, 96 k-points, spin-polarised) to 23 s (24 atoms, 42 k-points, spin-polarised) on 16 vCPUs, summing to 2.1 min.", "r²SCAN+rVV10 relaxation, 4 runs (12 atoms): from 10 s (6×6×6 k-mesh, 2 steps) to 94 s (100 k-points, spin-polarised, 9 steps) on 16 vCPUs, summing to 2.7 min.", "r²SCAN+rVV10 single point, 25 runs (spin-polarised, light settings): from 19 s (12 atoms, 36 k-points) to 4.5 min (24 atoms, 18 k-points) on 4 vCPUs (Intel Xeon), summing to 35 min.", "r²SCAN+rVV10 single point, 8 runs (24 atoms, spin-polarised): from 44 s to 3.5 min (both of those: 108 k-points) on 16 vCPUs (Intel Xeon), summing to 13 min.", "r²SCAN+rVV10 relaxation (24 atoms, 108 k-points, spin-polarised, 4 steps): 2.2 min on 16 vCPUs (Intel Xeon).", "r²SCAN+rVV10 single point with band energies (24 atoms, 108 k-points, bands at 80 k-points, spin-polarised): 2.6 min on 16 vCPUs (Intel Xeon).", "r²SCAN+rVV10 single point with density of states (24 atoms, 30 k-points, 240-point k-mesh for the density of states, spin-polarised): 2.1 min on 16 vCPUs (Intel Xeon).", "r²SCAN+rVV10+SOC single point with density of states (24 atoms, 30 k-points, 240-point k-mesh for the density of states): 22 min on 16 vCPUs (Intel Xeon).", "r²SCAN+rVV10+SOC single point with band energies, 2 runs (24 atoms, 30 k-points): 24 min (bands at 11 k-points) and 2.9 h (with a search for the band edges over many further k-points) on 16 vCPUs (Intel Xeon).", "Together these used 67 vCPU-hours."]}}